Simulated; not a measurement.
{"formula": "VMoMnFeAl", "space_group": "R3m", "property": "Bader charges", "method": {"name": "r²SCAN, with Bader's analysis of the density", "program": "our DFT code", "known_error": "In our tests on over 100 crystals, our DFT code's and VASP's mean charges of an element differed by 0.01 e in the median, and by about 0.3 e at most, in perchlorates, where our DFT code's match a calculation with all the electrons."}, "notes": ["A Bader charge is not an oxidation state: in a salt it's usually smaller, and in an alloy it also counts how the atoms share the space.", "Our own script averages the atoms' charges, and gives any maximum of the density on a bond between two like atoms of a non-metal or metalloid to those atoms.", "Electrons between the atoms, as in an electride, count as an atom's unless the density has a maximum there.", "The remaining notes are on the crystal's structure and ground state.", "r²SCAN puts the magnetic metals Cr, Fe and Co too low in energy beside many of their compounds, so one that has been made can seem unstable, most of all where that element is among its competing phases.", "r²SCAN can give a metal moments that are too large, or that the real one lacks, and can choose the wrong order."], "values": {"mean_charges_e": {"V": 0.61, "Mo": -0.58, "Mn": -0.26, "Fe": -0.61, "Al": 0.83}, "mean_basin_volumes_Å3": {"V": 11.4, "Mo": 18.4, "Mn": 14.0, "Fe": 14.6, "Al": 10.2}}, "structure": {"cell": {"a": 4.234, "c": 13.249}, "sites": [["V", "3a", 0, 0, 0], ["Mo", "3a", 0, 0, 0.4079], ["Mn", "3a", 0, 0, 0.6098], ["Fe", "3a", 0, 0, 0.8047], ["Al", "3a", 0, 0, 0.2022]], "relaxed_in": "r²SCAN", "starting_structure": "a calculated one from the Alexandria database"}, "ground_state": {"method": "r²SCAN", "program": "our DFT code", "energy_above_hull_meV_per_atom": 110, "magnetic_order": "antiferromagnetic"}, "run_times": {"this_property": ["Our DFT code, r²SCAN single point with Bader charges (10 atoms, 722 k-points, spin-polarised): 31 s on 16 vCPUs (Intel Xeon)."]}}